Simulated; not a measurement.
{"formula": "Sr3Fe2VO9", "space_group": "P-3m1", "property": "altermagnetism and spin splitting", "method": {"name": "r²SCAN+U (U = 2.5 eV on Fe and 1 eV on V)", "program": "dft", "known_error": "Its classing of a given order agreed with a second analysis for all 137 antiferromagnets in our tests, so it is as sure as the calculated order and structure."}, "notes": ["The remaining notes are on the crystal's structure and ground state.", "r²SCAN+U can choose the wrong magnetic order, or give one to a crystal that really has none."], "caution": "The crystal's structure or ground state is in some doubt; see the notes after the results.", "values": {"is_altermagnet": false, "largest_spin_moment_within_a_sphere_μB": 3.7}, "structure": {"cell": {"a": 5.469, "c": 6.717}, "sites": [["Sr", "1a", 0, 0, 0], ["Sr", "2d", "1/3", "2/3", 0.3312], ["Fe", "2d", "1/3", "2/3", 0.8363], ["V", "1b", 0, 0, 0.5], ["O", "3e", 0.5, 0, 0], ["O", "6i", 0.1624, 0.8376, 0.6606]], "relaxed_in": "r²SCAN+U (U = 2.5 eV on Fe and 1 eV on V)", "starting_structure": "a calculated one from the Alexandria database"}, "ground_state": {"method": "r²SCAN+U", "program": "dft", "energy_above_hull_meV_per_atom": 53, "magnetic_order": "antiferromagnetic"}, "notes_on_the_results": {"notes": ["In the calculated order, spins are opposed in 1/6 of the Fe–Fe pairs at 3.85 Å and in 1/3 at 5.47 Å. The real crystal's pattern can be another.", "It isn't an altermagnet, since a translation takes one spin's atoms to the other's, which makes the two spins' bands the same at every k-point. None of the orders that were searched is one.", "The remaining notes are on the crystal's structure and ground state.", "In its magnetic order, a distortion strains the crystal by up to 0.8% and shifts atoms by up to 0.06 Å, which is averaged out in the structure that is given.", "The crystal comes out as a metal with its U, which suits insulators: a U favours moments, and an order of charges or orbitals that would open a gap can be missed."]}}